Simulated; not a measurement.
{"material": "amorphous SiO₂/largely crystalline HfO₂ with an oxide layer of 75% Sn and 25% Al", "family": "dipole layers between amorphous silica and largely crystalline hafnia", "design": {"dopant": "Sn", "codopant": "Al", "share": 25}, "added_cations_1e14_per_cm2": {"Al": 1.81, "Sn": 5.44}, "method": "Learned potentials made this structure. NEP89 quenched the two films, and PET-MAD relaxed them, and then, with every mass set to 25 u, melted the middle of the stack at 5000 K, held it at 3200 K for 4.5 ps, cooled it to 1400 K in 9 ps and then to 100 K, and relaxed it. r²SCAN at 500 eV (PAW, Γ point, dipole correction) then relaxed it for up to 12 steps, towards 0.12 eV/Å. Atoms tagged 0 stayed where the potentials put them, and those tagged 2 moved as one body. The undoped stacks' and crystalline oxides' values were calculated beforehand in the DFT code, with the same PAW files. A threshold shift is the vacuum step of a blank, which is the same stack with a layer of HfO₂, less this stack's.", "check_against_measurements": "This method missed its check: for six elements, differences between mean shifts were 0.32 V off, where 0.25 was allowed and predicting no change gives 0.44. That supports a large change's direction, and not its size. The other quantities are unchecked. Measured with Al alone, in other stacks: +40 mV for each 10¹⁴/cm² (Suarez-Segovia et al., IEEE Electron Device Letters), and +0.12 V for 0.56 nm of its oxide (Zheng et al., IEEE Transactions on Electron Devices, 2022). No measured shift was compared for Sn.", "limits": "There is no silicon channel, gate metal or fixed charge, and the layer was put at the interface by hand. The potentials have no explicit long-range electrostatics. PET-MAD's energies favour large dipoles more than r²SCAN's do, so it probably exaggerates differences between layers. The slab's free faces can set its gap. The melt's height is fixed by an assumed volume for each oxide, which the added thickness mostly repeats.", "note": "This is one small glass. Its step scatters from glass to glass by 0.6 to 1.2 V, depending on the layer, so only the mean of many is a prediction. A state's shares are as the DFT code divides it among the atoms, and another division would give other shares.", "zero_of_the_shifts": "The blank only adds HfO₂ to HfO₂, which should shift nothing, yet its vacuum step lies 0.26 ± 0.05 V from that of the stack with no layer, for an unknown cause. So the zero of these shifts is unsure by about that much, and those from the blank were mostly more negative than the measured ones.", "threshold_shift_of_all_cells_V": {"mean": 0.015, "standard_error": 0.067, "cells": 117, "mean_from_the_stack_with_no_layer": 0.282}, "r2SCAN": {"vacuum_step_hafnia_less_silica_eV": -1.763, "slab_gap_eV": 2.375, "highest_filled_state_shares": {"O": 0.96, "Si": 0.03, "Hf": 0.0, "Sn": 0.01, "Al": 0.0}, "lowest_empty_state_shares": {"O": 0.58, "Si": 0.0, "Hf": 0.08, "Sn": 0.33, "Al": 0.0}, "threshold_shift_V": 0.996, "largest_force_left_eV_per_angstrom": 0.272, "dopants": {"Al": {"effective_coordination_number": 4.08, "oxygen_bond_angstrom": 1.798, "share_of_its_oxygens_on_Si": 0.33, "share_of_its_oxygens_on_Hf": 0.56}, "Sn": {"effective_coordination_number": 4.81, "oxygen_bond_angstrom": 2.044, "share_of_its_oxygens_on_Si": 0.21, "share_of_its_oxygens_on_Hf": 0.75}}, "Si_O_Si_bridges": 42, "oxygens_on_one_Si": 12, "O_O_bonds": 0}, "structure_from_the_learned_potentials": {"cell_angstrom": [10.5, 10.5, 29.0], "elements": "O Si Si O O Si Si O O Si O O O O O O Si Si O O O O O Si O O O O O Si O O Si Si Si O O O O O Si O Si O O Si O Si O O O O O O Si Si Si O Si O Si O O O O O Si Si Si O O O O O Hf O O O O O Hf O Hf O Hf O O O O Hf O O O O O Hf O Hf Hf O Hf O O Hf Hf O O O O Hf O O Hf O O Hf Hf O Hf Hf O Hf Hf O O O Hf O O O O Hf O Hf O O Hf Hf O O O O O O O Sn O O Sn O O O O Sn O Al Al O O Sn O O Sn Sn O O O", "tags": "10001001011011011111001100001111101001110010110010011001110010110010011122221221212122121122222112222121121211221221121211111121211221122211111111111111111111111111111", "positions_angstrom": [[1.392, 1.937, 10.681], [0.858, 0.258, 6.472], [0.683, 7.931, 6.124], [0.767, 7.976, 7.755], [7.388, 2.765, 13.049], [5.648, 7.048, 6.379], [1.409, 3.101, 6.538], [4.462, 5.246, 12.484], [6.904, 7.275, 5.327], [5.329, 1.836, 10.626], [10.428, 9.22, 12.249], [8.52, 2.298, 8.0], [6.331, 8.794, 12.255], [3.677, 3.169, 16.965], [2.857, 6.079, 7.844], [2.348, 8.08, 12.551], [0.086, 4.745, 11.729], [6.927, 2.373, 14.563], [8.365, 7.968, 10.907], [1.953, 9.0, 9.997], [10.346, 3.455, 6.279], [1.143, 9.414, 5.59], [2.707, 0.011, 12.178], [9.379, 9.258, 11.064], [4.306, 6.373, 5.723], [8.108, 4.556, 6.778], [7.948, 8.412, 7.411], [8.141, 2.042, 5.527], [4.22, 8.282, 10.882], [7.616, 2.575, 9.302], [6.896, 5.69, 11.342], [0.322, 4.189, 10.203], [5.428, 4.98, 11.219], [8.178, 8.204, 5.791], [6.717, 9.774, 11.03], [1.36, 10.481, 7.995], [1.685, 6.778, 5.597], [3.798, 1.534, 10.294], [6.432, 9.382, 9.444], [9.854, 3.619, 12.676], [8.206, 0.493, 6.08], [6.148, 6.028, 7.527], [8.752, 2.443, 12.249], [6.993, 0.261, 7.175], [3.559, 0.396, 16.678], [2.659, 7.93, 10.959], [1.627, 2.932, 8.124], [8.802, 3.104, 6.603], [9.995, 9.442, 9.575], [5.395, 8.51, 7.108], [6.852, 3.969, 9.029], [8.208, 10.394, 11.165], [4.786, 5.643, 9.85], [9.749, 0.4, 6.595], [2.838, 5.842, 6.25], [1.521, 3.228, 9.695], [8.22, 6.383, 10.711], [5.699, 0.528, 11.555], [6.639, 9.308, 7.844], [1.596, 1.596, 5.904], [2.721, 1.488, 11.524], [2.412, 4.269, 5.965], [2.292, 6.507, 10.314], [6.36, 1.579, 9.405], [9.667, 7.594, 5.601], [8.064, 9.692, 5.086], [3.238, 5.591, 9.386], [0.899, 9.18, 8.846], [7.376, 5.182, 8.096], [8.314, 6.04, 9.109], [3.073, 2.603, 12.64], [2.881, 4.084, 9.846], [4.546, 6.542, 22.103], [4.216, 8.292, 23.914], [3.067, 10.042, 23.488], [7.025, 4.792, 23.868], [5.894, 6.107, 17.795], [9.469, 8.295, 23.911], [7.067, 10.046, 21.908], [8.264, 5.064, 19.474], [0.404, 1.292, 22.382], [0.402, 5.628, 16.202], [5.66, 4.792, 22.389], [1.152, 9.619, 17.969], [3.07, 3.042, 23.486], [1.772, 4.798, 23.864], [4.025, 9.438, 14.475], [7.073, 6.536, 21.906], [1.402, 5.149, 12.545], [5.414, 10.049, 15.813], [4.543, 3.042, 22.095], [4.542, 10.045, 22.103], [9.794, 6.546, 22.098], [1.771, 1.292, 23.854], [9.468, 4.798, 23.914], [4.614, 1.667, 18.278], [10.486, 6.649, 18.556], [8.323, 6.543, 23.491], [5.658, 1.295, 22.393], [9.466, 1.288, 23.91], [8.322, 3.044, 23.496], [9.288, 8.34, 16.568], [1.818, 3.046, 21.902], [1.367, 2.975, 19.722], [5.146, 4.511, 16.639], [7.074, 3.043, 21.91], [3.132, 2.454, 19.378], [9.794, 3.046, 22.106], [6.377, 0.869, 17.211], [2.02, 4.457, 16.618], [9.788, 10.043, 22.093], [7.027, 8.292, 23.86], [1.663, 6.542, 19.636], [1.818, 10.04, 21.901], [1.822, 6.542, 21.901], [7.042, 3.224, 19.722], [9.752, 8.674, 18.483], [4.212, 1.297, 23.914], [2.948, 4.387, 13.477], [3.07, 6.542, 23.489], [5.803, 4.752, 20.33], [0.029, 2.02, 14.555], [6.75, 6.439, 19.755], [8.556, 2.895, 18.318], [0.783, 4.807, 20.349], [0.544, 8.456, 20.232], [0.409, 4.797, 22.387], [6.126, 3.632, 15.2], [1.775, 8.294, 23.858], [0.733, 1.15, 20.217], [3.9, 10.408, 19.27], [8.321, 10.042, 23.49], [7.024, 1.297, 23.869], [2.007, 9.962, 19.791], [8.856, 10.406, 18.539], [4.214, 4.788, 23.909], [0.408, 8.296, 22.383], [5.656, 8.294, 22.39], [0.585, 3.61, 17.915], [5.854, 1.638, 20.058], [8.399, 2.21, 15.388], [5.671, 8.1, 20.267], [5.874, 3.35, 18.102], [1.468, 3.406, 14.846], [5.401, 8.736, 17.507], [10.087, 7.172, 15.064], [8.234, 5.825, 16.441], [2.623, 5.536, 18.24], [9.487, 5.001, 17.817], [9.541, 1.257, 12.982], [9.524, 5.915, 11.536], [5.536, 3.336, 11.161], [8.496, 2.576, 10.655], [4.423, 9.22, 12.617], [10.453, 1.046, 16.341], [1.374, 9.468, 13.236], [4.61, 8.782, 19.062], [3.532, 5.152, 15.333], [1.349, 0.558, 14.238], [7.15, 7.54, 16.866], [1.145, 8.683, 14.961], [6.749, 8.617, 15.307], [1.692, 10.283, 16.13], [8.445, 1.252, 17.214], [6.119, 0.998, 14.569], [3.022, 8.097, 19.551], [7.945, 7.734, 18.751]]}, "structure_after_r2SCAN": {"cell_angstrom": [10.5, 10.5, 29.0], "elements": "O Si Si O O Si Si O O Si O O O O O O Si Si O O O O O Si O O O O O Si O O Si Si Si O O O O O Si O Si O O Si O Si O O O O O O Si Si Si O Si O Si O O O O O Si Si Si O O O O O Hf O O O O O Hf O Hf O Hf O O O O Hf O O O O O Hf O Hf Hf O Hf O O Hf Hf O O O O Hf O O Hf O O Hf Hf O Hf Hf O Hf Hf O O O Hf O O O O Hf O Hf O O Hf Hf O O O O O O O Sn O O Sn O O O O Sn O Al Al O O Sn O O Sn Sn O O O", "tags": "10001001011011011111001100001111101001110010110010011001110010110010011122221221212122121122222112222121121211221221121211111121211221122211111111111111111111111111111", "positions_angstrom": [[1.362, 1.946, 10.668], [0.858, 0.258, 6.472], [0.683, 7.931, 6.124], [0.767, 7.976, 7.755], [7.398, 2.752, 12.945], [5.648, 7.048, 6.379], [1.409, 3.101, 6.538], [4.451, 5.23, 12.465], [6.904, 7.275, 5.327], [5.305, 1.825, 10.597], [10.362, 9.182, 12.271], [8.52, 2.298, 8.0], [6.31, 8.802, 12.262], [3.744, 3.155, 16.814], [2.857, 6.079, 7.844], [2.29, 8.066, 12.569], [0.072, 4.743, 11.713], [6.942, 2.425, 14.459], [8.328, 7.96, 10.902], [1.938, 8.979, 10.015], [10.346, 3.455, 6.279], [1.143, 9.414, 5.59], [2.666, 0.02, 12.161], [9.348, 9.242, 11.051], [4.306, 6.373, 5.723], [8.108, 4.556, 6.778], [7.948, 8.412, 7.411], [8.141, 2.042, 5.527], [4.19, 8.242, 10.912], [7.608, 2.572, 9.28], [6.88, 5.665, 11.343], [0.302, 4.205, 10.189], [5.414, 4.967, 11.19], [8.178, 8.204, 5.791], [6.709, 9.753, 11.017], [1.36, 10.481, 7.995], [1.685, 6.778, 5.597], [3.777, 1.508, 10.253], [6.411, 9.373, 9.445], [9.882, 3.574, 12.663], [8.206, 0.493, 6.08], [6.148, 6.028, 7.527], [8.776, 2.413, 12.176], [6.993, 0.261, 7.175], [3.524, 0.422, 16.637], [2.625, 7.898, 10.977], [1.627, 2.932, 8.124], [8.802, 3.104, 6.603], [9.994, 9.443, 9.585], [5.395, 8.51, 7.108], [6.852, 3.969, 9.029], [8.187, 10.393, 11.152], [4.771, 5.641, 9.839], [9.749, 0.4, 6.595], [2.838, 5.842, 6.25], [1.501, 3.241, 9.68], [8.2, 6.368, 10.713], [5.656, 0.508, 11.539], [6.639, 9.308, 7.844], [1.596, 1.596, 5.904], [2.698, 1.488, 11.477], [2.412, 4.269, 5.965], [2.274, 6.483, 10.322], [6.362, 1.568, 9.408], [9.667, 7.594, 5.601], [8.064, 9.692, 5.086], [3.223, 5.585, 9.376], [0.899, 9.18, 8.846], [7.376, 5.182, 8.096], [8.318, 6.026, 9.12], [3.065, 2.595, 12.597], [2.868, 4.079, 9.856], [4.471, 6.638, 22.013], [4.141, 8.388, 23.824], [2.992, 10.138, 23.398], [6.949, 4.888, 23.778], [6.066, 6.14, 17.608], [9.394, 8.391, 23.821], [6.992, 10.142, 21.819], [8.264, 5.18, 19.512], [0.328, 1.388, 22.292], [0.689, 5.611, 15.771], [5.585, 4.887, 22.3], [1.058, 9.732, 17.953], [2.995, 3.138, 23.396], [1.697, 4.894, 23.774], [4.011, 9.458, 14.423], [6.998, 6.632, 21.817], [1.394, 5.135, 12.524], [5.386, 10.114, 15.712], [4.468, 3.138, 22.005], [4.467, 10.141, 22.014], [9.719, 6.642, 22.008], [1.696, 1.388, 23.764], [9.393, 4.894, 23.825], [4.6, 1.73, 18.185], [10.597, 6.864, 18.143], [8.248, 6.638, 23.401], [5.583, 1.39, 22.303], [9.391, 1.384, 23.82], [8.246, 3.139, 23.406], [9.19, 8.772, 16.642], [1.743, 3.142, 21.812], [1.35, 3.078, 19.689], [5.184, 4.564, 16.498], [6.998, 3.139, 21.82], [3.067, 2.534, 19.221], [9.719, 3.142, 22.016], [6.398, 0.92, 17.15], [2.086, 4.381, 16.535], [9.712, 10.138, 22.003], [6.952, 8.388, 23.77], [1.653, 6.635, 19.517], [1.743, 10.135, 21.811], [1.747, 6.638, 21.812], [6.954, 3.304, 19.666], [9.613, 9.004, 18.639], [4.137, 1.393, 23.824], [2.942, 4.38, 13.417], [2.995, 6.637, 23.399], [5.745, 4.86, 20.218], [0.011, 2.033, 14.455], [6.715, 6.54, 19.716], [8.483, 3.065, 18.193], [0.626, 4.948, 20.193], [0.474, 8.519, 20.152], [0.334, 4.892, 22.297], [6.248, 3.74, 15.112], [1.7, 8.39, 23.768], [0.708, 1.251, 20.114], [3.87, 10.494, 19.22], [8.246, 10.138, 23.4], [6.949, 1.392, 23.779], [1.991, 10.077, 19.746], [8.801, 10.735, 18.675], [4.139, 4.884, 23.819], [0.332, 8.392, 22.293], [5.581, 8.39, 22.3], [0.541, 3.686, 17.831], [5.794, 1.731, 19.979], [8.409, 2.24, 15.281], [5.603, 8.167, 20.163], [5.833, 3.432, 18.032], [1.532, 3.301, 14.827], [5.386, 8.807, 17.441], [10.414, 7.328, 16.03], [8.63, 6.149, 16.454], [2.589, 5.521, 18.212], [9.463, 4.971, 17.939], [9.545, 1.219, 12.918], [9.484, 5.894, 11.575], [5.503, 3.321, 11.143], [8.535, 2.57, 10.602], [4.409, 9.302, 12.548], [10.424, 1.144, 16.321], [1.329, 9.449, 13.175], [4.564, 8.882, 18.972], [3.577, 5.16, 15.287], [1.28, 0.476, 14.23], [7.158, 7.702, 16.835], [1.134, 8.652, 15.125], [6.766, 8.721, 15.248], [1.651, 10.386, 16.132], [8.424, 1.364, 17.131], [6.042, 1.112, 14.518], [2.97, 8.186, 19.425], [7.95, 7.861, 18.748]]}, "run_times": ["melt and quench of 2 cells with the learned potential PET-MAD, 64 runs (167 atoms): 3,048 to 6,376 s each on 4 vCPUs (AMD EPYC, Intel Xeon).", "r²SCAN relaxation, 128 runs (167 atoms): 121 to 1,069 s each on 16 vCPUs (AMD EPYC, Intel Xeon).", "HSE06 single point, 2 runs (167 atoms): 649 to 962 s each on 16 vCPUs (Intel Xeon)."]}